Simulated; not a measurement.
{"formula": "BaZnGe", "space_group": "P-6m2", "property": "electric field gradients and quadrupole couplings", "method": {"name": "r²SCAN", "program": "dft", "known_error": "In our tests on 74 crystals, 83 quadrupole couplings of various elements lay typically 10% from the measured ones, and within 25% four times in five, though small ones can be far off."}, "notes": ["The gradients are for atoms at rest. Vzz is the tensor's principal value of largest size. A coupling is the size of eQVzz/h, for the isotope's tabulated quadrupole moment Q (Stone, IAEA, INDC(NDS)-0833, 2021)."], "caution": "Some of these results are doubtful; see the notes after them.", "structure": {"cell": {"a": 4.4, "c": 4.919}, "sites": [["Ba", "1a", 0, 0, 0], ["Zn", "1d", "1/3", "2/3", 0.5], ["Ge", "1f", "2/3", "1/3", 0.5]], "relaxed_in": "r²SCAN", "starting_structure": "a calculated one from the Alexandria database"}, "values": {"sites": {"Ba": {"Vzz_1e21_V_per_m2": -8.47, "asymmetry": 0.0, "isotope": "137Ba", "quadrupole_coupling_size_MHz": 48.3, "highest_NQR_line_MHz": 24.2}, "Zn": {"Vzz_1e21_V_per_m2": 10.7, "asymmetry": 0.0, "Vzz_axis": "along c", "isotope": "67Zn", "quadrupole_coupling_size_MHz": 31.7, "highest_NQR_line_MHz": 9.51}, "Ge": {"Vzz_1e21_V_per_m2": -2.26, "asymmetry": 0.0, "isotope": "73Ge", "quadrupole_coupling_size_MHz": 10.7, "highest_NQR_line_MHz": 1.78}}}, "ground_state": {"method": "r²SCAN", "program": "dft", "energy_above_hull_meV_per_atom": 5, "magnetic_order": "none"}, "notes_on_the_results": {"notes": ["At Ba and Ge, a coarser mesh of k-points may change the gradient by up to a quarter, or by 0.04 × 10²¹ V/m² where it is small.", "The remaining notes are on the crystal's structure and ground state.", "The crystal lies 5 meV per atom above another structure of this formula, a measured one (COD 1527801) in space group P6_3/mmc."]}, "run_times": {"this_property": ["r²SCAN single point with electric field gradients (3 atoms, 14,375 k-points): 14 s on 16 vCPUs (AMD EPYC).", "r²SCAN single point with electric field gradients (3 atoms, 6,137 k-points): 27 s on 4 vCPUs (AMD EPYC).", "Together these used 5.5 vCPU-minutes."]}}